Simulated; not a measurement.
{"formula": "CdAu2F8", "space_group": "P4/mcc", "property": "band gap", "method": {"name": "HSE06, without phonons or spin–orbit coupling, but for the values that name the coupling", "program": "dft", "known_error": "In our one test on a compound with trivalent Cu, Ag or Au, the mixed-valent AgO, HSE06's gap was a few tenths of an eV narrower than the measured one, though it often overstates other metals' gaps between d levels."}, "notes": ["If this gap lies between the filled and the empty d levels of Au, excitations within that shell can absorb light far below it.", "The change that spin–orbit coupling makes to the gap is from HSE06 made self-consistent with it."], "caution": "The crystal's structure or ground state is in some doubt; see the notes after the results.", "values": {"band_gap_eV": 3.95, "gap_type": "direct", "valence_top_at": "M", "conduction_bottom_at": "M", "least_direct_gap_eV": 3.95, "band_gap_with_spin_orbit_eV": 3.87, "least_direct_gap_with_spin_orbit_eV": 3.87}, "structure": {"cell": {"a": 5.755, "c": 10.317}, "sites": [["Cd", "2a", 0, 0, 0.25], ["Au", "4e", 0, 0.5, 0], ["F", "16n", 0.1468, 0.3073, 0.1302]], "relaxed_in": "r²SCAN", "starting_structure": "a measured one from the Crystallography Open Database"}, "ground_state": {"method": "r²SCAN", "program": "dft", "energy_above_hull_meV_per_atom": 0, "band_gap_eV": 2.35, "band_gap_with_spin_orbit_eV": 2.25, "magnetic_order": "none"}, "notes_on_the_results": {"notes": ["In hindsight, the test on AgO probably shows no error of HSE06's.", "The remaining notes are on the crystal's structure and ground state.", "Learned potentials relaxed some other structures of this formula and put them higher, and DFT didn't calculate them, so one may still be lower."]}, "run_times": {"this_property": ["HSE06 single point (22 atoms, 32 k-points): 21 s on 16 vCPUs (AMD EPYC).", "HSE06 single point with band energies (22 atoms, 18 k-points, bands at 1 k-point): 23 s on 16 vCPUs (AMD EPYC).", "HSE06+SOC single point with band energies (22 atoms, 18 k-points, bands at 1 k-point): 3.2 min on 16 vCPUs (AMD EPYC).", "Together these used 63 vCPU-minutes."]}}